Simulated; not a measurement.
{"material": "perovskite CaTiO₃, as a (111) film at −2% biaxial strain", "wanted": "its permittivity, soft modes and gap, as a capacitor's dielectric", "series": ["perovskite ATiO₃, as a (111) film at −2% biaxial strain: A changes", "perovskite CaTiO₃, as a (hkl) film at −2% biaxial strain: the film's plane changes", "perovskite CaTiO₃, as a (111) film under biaxial strain: the strain changes", "perovskite CaMO₃, as a (111) film at −2% biaxial strain: M changes"], "method": "Plane-wave PAW DFT in VASP 6.6.1 (a patched build, r10), at 0 K and without spin, in a neutral periodic cell, Ca₄Ti₄O₁₂. It has a cutoff of 600 eV, mostly the GW potentials, a correction for Pulay stress, and 16 k-points, moved a quarter of a step off Γ. The learned potential PET-MAD searched for distortions from 33 shaken starts, and PBEsol relaxed its lowest minimum. Each functional relaxed the atoms and the lattice itself, and went on downhill wherever a vibration at Γ was unstable, alone or with a strain, whose stiffness was taken from the learned potential. So only distortions with this cell's period were tried. The film is a bulk cell with no surfaces, which can stretch and shear out of its plane. Its strain is counted from the stress-free cell's lattice in the same functional, made cubic at its own volume, and is positive in tension. Force constants are by central differences: along all 57 directions in PBEsol, and along the soft and polar ones (11 in r²SCAN+rVV10 and 11 in the LDA) in the others, with PBEsol's between the rest. Optical permittivities and Born charges are by perturbation theory, which VASP doesn't have for meta-GGAs. So each permittivity that is labelled r²SCAN+rVV10 has that functional's structure and forces, but PBEsol's optical part and Born charges on that structure. For fields of 1 MV/cm, the atoms are relaxed at fixed strain under the field's forces on their zero-field Born charges, with the symmetry that the field leaves. Gaps are on a finer mesh through Γ. A hybrid's is for the r²SCAN+rVV10 structure, as PBEsol's gap there plus the hybrid's change from it on a coarse mesh. The dielectric-dependent hybrid is PBE0 with its share of exact exchange set to 1 over PBEsol's mean optical permittivity there.", "definitions": "Permittivities are relative and at fixed strain, for one domain with classical ions at 0 K, and have no part from moving walls, hopping defects or carriers. a, b and c are the conventional axes of the ideal perovskite structure, as this cell deforms them. Where it shears them, values along a, b and c are along the three perpendicular directions that lie nearest to them. A mean is a third of the trace. A numerical range is for every force constant being 0.1 eV/Å² stiffer or softer, and a permittivity is given as over a value where a direction that carries a dipole is too flat to resolve. The permittivity between two fields is the change in electric displacement over the change in field, each applied to the relaxed cell. An axis's soft mode is the lowest transverse vibration that gives at least a tenth of the ions' permittivity along it, or else the one that gives most. Where several give about a tenth, a slight change in the forces can change which that is. Even with no strain, a film's plane can split equal vibrations, and so their share. A negative frequency is an imaginary one. A polar distortion is one that allows a polarisation which the ions on their ideal sites wouldn't, and may be only a dopant's off-centring. Shifts are from the nearest ideal sites, less the anions' mean shift. Their polarisation has no part from the electrons, and includes that of the atoms that move around a dopant or vacancy, which isn't ferroelectricity. Space groups hold within 0.012 Å, and coordinations are Hoppe's effective ones. A cell's framework is the bonds of the cations on Ti's sites, up to 1.3 times each one's mean length. The cell counts as its phase while it keeps most of the ideal framework's bonds, gains few others, and keeps roughly its shape, so it may be tilted, distorted, or rebuilt around a dopant.", "known_errors": ["Against measurements, where the first method is judged by marks that were set beforehand. In these checks alone, a cell with any polar distortion counts as having a 1/ε of 0, since none of the measured crystals is ferroelectric.", "1/ε of titanates and KTaO₃ at room temperature, in r²SCAN+rVV10, PBEsol and the LDA: 5 values are off by a mean 46%, 61% and 32%, or with signs −43%, −61% and −12% (mark 20%). That misses. Scored again afterwards, with each polar cell's own permittivity: 5 values are off by a mean 36%, 42% and 32%, or with signs −33%, −41% and −12%.", "1/ε of rutile, titanates and BaZrO₃ under 50 K, in r²SCAN+rVV10, PBEsol and the LDA: 6 values are off by a mean 32%, 49% and 31%, or with signs −27%, −49% and −2.7% (mark 20%). That misses.", "1/ε between undoped oxides or their axes, in r²SCAN+rVV10, PBEsol and the LDA: 20 changes are off by 23%, 24% and 26% of their mean size (mark 50%); the sign is right in 20, 20 and 20 of 20 (mark 80%). That passes. Scored again afterwards, with each polar cell's own permittivity: 20 changes are off by 24%, 26% and 26% of their mean size; the sign is right in 20, 19 and 20 of 20.", "Whether a crystal, alloy or strained film is ferroelectric when cold, in r²SCAN+rVV10, PBEsol and the LDA: it's right in 17, 15 and 17 of 19 (mark 80%). That passes.", "Anatase's soft mode under strain, with no measurement on strained rutile, in r²SCAN+rVV10, PBEsol and the LDA: 3 changes are off by 113%, 121% and 62% of their mean size (mark 50%); the sign is right in 3, 3 and 3 of 3 (mark 100%). That misses.", "SrTiO₃'s permittivity between ±1 MV/cm at room temperature, from a fit that is probably extrapolated, and which of two directions in rutile a field lowers more, in r²SCAN+rVV10, PBEsol and the LDA: 1 value is off by 39%, 54% and 17%, or with signs 39%, 54% and 17% (mark 30%); the sign is right in 1, 1 and 1 of 1 (mark 100%). That misses.", "Undoped oxides' soft modes at room temperature, in r²SCAN+rVV10, PBEsol and the LDA: 11 values are off by a mean 17%, 27% and 15%, or with signs −14%, −27% and −9% (mark 15%). That misses.", "Lattice constants from rutile to RuO₂, IrO₂ and SnO₂, in r²SCAN+rVV10, PBEsol and the LDA: 6 changes are off by 10%, 17% and 16% of their mean size (mark 20%); the sign is right in 6, 6 and 6 of 6 (mark 100%). That passes.", "Undoped oxides' lattice constants at room temperature, in r²SCAN+rVV10, PBEsol and the LDA: 12 values are off by a mean 0.2%, 0.3% and 1.2%, or with signs −0.2%, −0.3% and −1.2% (mark 0.5%). That passes.", "Undoped oxides' optical permittivity, which for the first method is PBEsol's on its structure, in r²SCAN+rVV10, PBEsol and the LDA: 7 values are off by a mean 15%, 16% and 15%, or with signs 15%, 16% and 15% (mark 10%). That misses.", "Undoped oxides' gaps, mostly optical ones, in HSE06, the dielectric-dependent hybrid, r²SCAN+rVV10, PBEsol and the LDA: 18 values are off by a mean 8%, 6%, 29%, 42% and 40%, or with signs −2.6%, 3.0%, −29%, −42% and −40% (mark 10%); 11 changes are off by 38%, 20%, 38%, 48% and 43% of their mean size (mark 50%); the sign is right in 10, 11, 10, 9 and 10 of 11 (mark 80%). That passes.", "Undoped CaTiO₃'s permittivity in r²SCAN+rVV10 is about 290 to 590 along its axes, against a measured 170 at room temperature (quoted by Železný and others).", "A ferroelectric cell's permittivity is that of one frozen domain. So a dopant or strain that makes it more polar can lower it here, and yet raise it at room temperature, by bringing the Curie point nearer. No such permittivity has a check against measurements.", "A finer k-mesh moved a soft mode's force constant by up to 0.1 eV/Å² in rutile, anatase and SrTiO₃, which is about 3% of a permittivity of 100, and 30% of one of 1,000. Equivalent axes can differ by as much. Four cases were repeated whole on finer meshes, which moved their gaps by under 1%.", "In the first 63 repeats in Quantum ESPRESSO, with other potentials, PBEsol's 1/ε differed by a median 3%. Soft crystals differed more: KTaO₃'s permittivity was about 330 here and 2,500 there, and BaO's 109 and 75.", "The learned potential slightly favours polar forms. Of the first 135 cells that were searched again from another seed, two ended lower, by 1 and 4 meV per formula unit. "], "static_permittivity_normal_to_the_film": {"r²SCAN+rVV10": 205, "PBEsol": 263, "LDA": 129}, "static_permittivity_along_a_b_c": {"r²SCAN+rVV10": [196, 196, 108], "PBEsol": [277, 277, 128], "LDA": [135, 135, 83.4]}, "mean_static_permittivity": {"r²SCAN+rVV10": 167, "PBEsol": 227, "LDA": 118}, "principal_static_permittivities": {"r²SCAN+rVV10": [99.4, 182, 219], "PBEsol": [119, 275, 287], "LDA": [80.5, 136, 138]}, "optical_permittivity_along_a_b_c": {"PBEsol on the r²SCAN+rVV10 structure": [6.25, 6.25, 6.27], "PBEsol": [6.25, 6.25, 6.26], "LDA": [6.27, 6.27, 6.29]}, "normal to the film": {"static_permittivity's_numerical_range": {"r²SCAN+rVV10": [191, 221], "PBEsol": [240, 292], "LDA": [124, 135]}, "permittivity_between_fields_of_±1_MV_per_cm": {"r²SCAN+rVV10": 163, "PBEsol": 180, "LDA": 121}, "polarisation_gained_in_each_field_uC_per_cm2": {"r²SCAN+rVV10": [14.32, 14.32], "PBEsol": [15.83, 15.83], "LDA": [10.61, 10.61]}, "energy_stored_in_each_field_J_per_cm3": {"r²SCAN+rVV10": [6.45, 6.45], "PBEsol": [6.63, 6.63], "LDA": [5.12, 5.12]}}, "soft_mode_along_a_b_c_per_cm": {"r²SCAN+rVV10": [103, 103, 103], "PBEsol": [89, 89, 91], "LDA": [118, 118, 115]}, "its_share_of_the_ions'_permittivity": {"r²SCAN+rVV10": [0.24, 0.24, 0.22], "PBEsol": [0.44, 0.44, 0.26], "LDA": [0.1, 0.1, 0.13]}, "the_cell's_lowest_and_highest_optical_vibration_per_cm": {"PBEsol": [89, 818]}, "gap_eV": {"r²SCAN+rVV10": 2.83, "PBEsol": 2.39, "LDA": 2.38, "HSE06": 3.96, "dielectric-dependent hybrid": 3.87}, "dielectric-dependent_hybrid's_share_of_exact_exchange": 0.16, "space_group": {"r²SCAN+rVV10": "P2_1/c", "PBEsol": "P2_1/c", "LDA": "P2_1/c"}, "a_b_c_A": {"r²SCAN+rVV10": [3.791, 3.791, 3.759], "PBEsol": [3.788, 3.788, 3.753], "LDA": [3.754, 3.754, 3.715]}, "angles_deg": {"r²SCAN+rVV10": [88.7, 88.7, 88.3], "PBEsol": [88.7, 88.7, 88.2], "LDA": [88.7, 88.7, 88.1]}, "volume_per_formula_unit_A3": {"r²SCAN+rVV10": 53.97, "PBEsol": 53.79, "LDA": 52.29}, "mean_polar_shift_of_Ti_along_a_b_c_A": {"r²SCAN+rVV10": [0.0, 0.0, 0.0], "PBEsol": [0.0, 0.0, 0.0], "LDA": [0.0, 0.0, 0.0]}, "mean_angle_at_the_anions_that_join_octahedra_deg": {"r²SCAN+rVV10": 153.5, "PBEsol": 153.1, "LDA": 152.3}, "as_a_film": {"normal_along_a_b_c": [0.57, 0.57, 0.58], "mean_stress_in_the_plane_GPa": {"r²SCAN+rVV10": -7.3, "PBEsol": -6.7, "LDA": -7.0}, "energy_over_the_stress-free_cell_meV_per_formula_unit": {"r²SCAN+rVV10": 44.3, "PBEsol": 40.7, "LDA": 40.4}}, "what_explains_them_in_r²SCAN+rVV10": {"by_element": {"Ca": {"mean_bond_A": 2.432, "shortest_bond_A": 2.298, "coordination": 7.6, "largest_shift_A": 0.26, "mean_PBEsol_born_charge_along_a_b_c_e": [2.45, 2.45, 2.4]}, "Ti": {"mean_bond_A": 1.941, "shortest_bond_A": 1.927, "coordination": 6.0, "largest_shift_A": 0.0, "mean_PBEsol_born_charge_along_a_b_c_e": [6.92, 6.92, 7.04]}, "O": {"largest_shift_A": 0.46, "mean_PBEsol_born_charge_along_a_b_c_e": [-3.12, -3.12, -3.15]}}, "framework's_bonds": {"ideal": 24, "lost": 0, "new": 0}, "valence_edge": {"over_the_mean_potential_at_the_oxygen_cores_eV": 121.92, "elements'_shares": {"O": 0.96}}, "conduction_edge": {"over_the_mean_potential_at_the_oxygen_cores_eV": 124.75, "elements'_shares": {"Ti": 0.94}}}, "changes": {"from": "perovskite CaTiO₃, as a (111) film at 0% biaxial strain", "1000 over the static permittivity normal to the film": {"r²SCAN+rVV10": 3.4, "PBEsol": 0.2, "LDA": 2.7, "methods_agree_on_the_sign": "too close to tell"}, "1000 over the mean static permittivity": {"r²SCAN+rVV10": 5.6, "PBEsol": 0.9, "LDA": 4.4, "methods_agree_on_the_sign": "yes"}, "the permittivity between fields of ±1 MV/cm normal to the film": {"r²SCAN+rVV10": -57.0, "PBEsol": -65.0, "LDA": -38.0, "methods_agree_on_the_sign": "yes"}, "the gap, in eV": {"r²SCAN+rVV10": 0.03, "PBEsol": -0.07, "LDA": 0.0, "HSE06": 0.03, "dielectric-dependent hybrid": 0.04, "methods_agree_on_the_sign": "no"}}, "r²SCAN+rVV10_structure": {"cell_A": [[3.848, 3.848, 0.052], [3.733, -3.733, 0.0], [-0.115, -0.115, -7.517]], "fractional_positions": {"Ca": "0.9541 0.0101 0.4996; 0.0459 0.9899 0.0004; 0.4541 0.4899 0.4996; 0.5459 0.5101 0.0004", "Ti": "0.0000 0.5000 0.7500; 0.0000 0.5000 0.2500; 0.5000 0.0000 0.7500; 0.5000 0.0000 0.2500", "O": "0.0201 0.5801 0.5000; 0.9799 0.4199 0.0000; 0.2092 0.2085 0.7081; 0.5201 0.9199 0.5000; 0.2079 0.2057 0.2920; 0.4799 0.0801 0.0000; 0.2908 0.7085 0.7919; 0.2921 0.7057 0.2080; 0.7092 0.2915 0.7081; 0.7908 0.7915 0.7919; 0.7079 0.2943 0.2920; 0.7921 0.7943 0.2080"}}, "run_times": ["a search with the learned potential PET-MAD, 2 runs (20 atoms): 68 to 93 s each on 16 vCPUs (AMD EPYC).", "PBEsol relaxation in VASP, 4 runs (20 atoms): 88 to 196 s each on 16 vCPUs (AMD EPYC, Intel Xeon).", "PBEsol forces on displaced atoms in VASP, 5 runs (20 atoms): 582 to 793 s each on 16 vCPUs (AMD EPYC, Intel Xeon).", "r²SCAN+rVV10 relaxation in VASP, 2 runs (20 atoms): 630 to 648 s each on 16 vCPUs (AMD EPYC).", "PBEsol permittivity and Born charges by perturbation theory in VASP, 3 runs (20 atoms): 570 to 872 s each on 16 vCPUs (AMD EPYC).", "r²SCAN+rVV10 forces on displaced atoms in VASP, 6 runs (20 atoms): 498 to 1,066 s each on 16 vCPUs (AMD EPYC, Intel Xeon).", "r²SCAN+rVV10 relaxation under constant forces in VASP (20 atoms): 863 s on 16 vCPUs (Intel Xeon).", "r²SCAN+rVV10 levels on a fine mesh in VASP (20 atoms): 311 s on 16 vCPUs (AMD EPYC).", "PBEsol relaxation under constant forces in VASP (20 atoms): 180 s on 16 vCPUs (Intel Xeon).", "PBEsol levels on a fine mesh in VASP, 3 runs (20 atoms): 107 to 185 s each on 16 vCPUs (AMD EPYC, Intel Xeon).", "LDA relaxation in VASP, 2 runs (20 atoms): 141 to 147 s each on 16 vCPUs (AMD EPYC, Intel Xeon).", "LDA forces on displaced atoms in VASP, 3 runs (20 atoms): 151 to 623 s each on 16 vCPUs (AMD EPYC).", "LDA permittivity and Born charges by perturbation theory in VASP (20 atoms): 361 s on 16 vCPUs (Intel Xeon).", "LDA relaxation under constant forces in VASP (20 atoms): 185 s on 16 vCPUs (AMD EPYC).", "LDA levels on a fine mesh in VASP (20 atoms): 156 s on 16 vCPUs (AMD EPYC).", "HSE06 single point in VASP, 2 runs (20 atoms): 455 to 469 s each on 32 vCPUs (AMD EPYC).", "dielectric-dependent hybrid single point in VASP (20 atoms): 263 s on 32 vCPUs (AMD EPYC)."]}